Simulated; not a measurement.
{"material": "amorphous Zr₀.₈Ta₀.₂O₂.₁ on Si₃Ge", "family": "amorphous insulators on silicon, germanium and other cubic channels", "design": {"channel": "Si3Ge", "host": "Zr", "guest": "Ta", "share": 0.2, "nitrogen": 0}, "what": "band alignment of amorphous Zr₀.₈Ta₀.₂O₂.₁ and Si₃Ge(001), as the mean of 10 stacks", "method": "A stack is periodic, with two abrupt interfaces on Si₃Ge(001), and has no native oxide, interlayer, hydrogen or fixed charge. The insulator has just enough extra anions to take the electrons of the faces' cut bonds. The channel is an unstrained, ordered cell of eight atoms, and not a random alloy. The insulator was melted and quenched between the faces by the learned potential PET-MAD, with every mass set to 25 u, under restraints that keep the channel whole, its back bonds free of anions, the anions apart and the film unpolarised. Then r²SCAN relaxed it for up to about eight steps at one k-point, with the channel's inner planes held, and lined up the two sides by the potentials at their atoms. The insulator's edges are medians over 6 cells of the glass alone, which PET-MAD quenched and r²SCAN relaxed. They are from PBE0 with 1/ε∞ of exact exchange, in one snapshot of PET-MAD's zero-point and 300 K vibrations. The channel's edges are HSE06's at r²SCAN's lattice, with the valence edge raised as spin–orbit coupling raises r²SCAN's. The code is our DFT code, but for the channel's lattice and spin–orbit shift and the glass's ε∞, which are VASP's. The optical permittivity is from r²SCAN in VASP.", "check_against_measurements": {"summary": "This method failed its check, against internal photoemission from one group on 12 channels and photoemission from seven groups on silicon. Between channels, a change in the insulator's conduction edge over the channel's valence edge was 0.68 eV off (root mean square), where 0.5 was allowed and predicting no change gives 0.70. A change of insulator was 0.69 eV off for electrons, against 0.64, and 0.87 for holes, against 0.92. Without silica, both were about twice as far off as predicting no change. Against internal photoemission, the conduction edges of insulators other than silica lay 0.5 eV too low on silicon, on average, and 0.5 eV too high on germanium. Barriers for holes were 0.7 eV too high on average, and Al₂O₃'s and HfO₂'s on silicon 0.9 to 2.3 eV too high. Nine of the alloy channels weren't compared, SiGe among them. The channel's gap, which the barrier for electrons subtracts, is unchecked, as are the density, the permittivity and the bonds.", "properties": {}}, "caveats": ["The potential feels no long-range field, and it sets where the ions near the interface end up, and so the interface's dipole. Melting eight pairs again in r²SCAN moved their mean barriers by up to 0.7 eV, and the standard errors leave that out.", "A stack has a gap if r²SCAN gives it over 0.3 eV at its one k-point. The others are averaged in, and the mean is unsound if they are the majority.", "By our own rule, a cell is partly crystallised if its cations' strongest Bragg peak is over half a perfect crystal's. Glassy ones have 0.15 to 0.4 of it, and some lie between.", "The hybrid's gaps of these glasses can miss those of real films by about 2 eV either way. Silica's is 9.9 eV against a measured 8.9 (Afanas'ev and Stesmans, 2000)."], "against_photoemission": "This very pair wasn't compared. In the check's ZrO₂ on Si, the insulator's conduction edge over the channel's valence edge is 0.57 eV below the median of 3 series of measurements (whose values span 1.0 eV), and the barrier for holes is 0.30 eV above the median of 3 series of measurements (whose values span 0.6 eV). This design may miss by another amount.", "percent_of_stacks_with_a_gap": 100.0, "channel_gap_ev": 0.915, "values": {"electron_barrier_ev": null, "hole_barrier_ev": null, "insulator_gap_ev": 5.549, "density_g_cm3": 5.717, "optical_permittivity": 4.377}, "standard_errors_of_sampling": {"electron_barrier_ev": 0.11, "hole_barrier_ev": 0.091, "insulator_gap_ev": 0.116, "density_g_cm3": 0.046, "optical_permittivity": 0.037}, "standard_deviation_between_stacks_ev": 0.234, "with_the_glass_edges_from": {"r2scan": {"electron_barrier_ev": null, "hole_barrier_ev": null}, "hse06": {"electron_barrier_ev": null, "hole_barrier_ev": null}, "dielectric_dependent_pbe0_at_rest": {"electron_barrier_ev": null, "hole_barrier_ev": null}}, "partly_crystallised_but_counted_with_the_rest": {"stacks": "0 of 10", "cells_of_the_glass": "0 of 6"}, "definitions": "The barrier for holes is the channel's valence edge less the insulator's, and that for electrons is the insulator's conduction edge less the channel's. By our own rule, the glass's valence edge passes over one filled level for every 20 anions, which in oxides usually puts it 0.2 to 0.7 eV under the highest, and with nitrogen can put it further. Its conduction edge passes over up to as many empty levels that are spread over fewer than ten atoms.", "notes_on_the_results": {"why_null": "On silicon, melts by this potential put the conduction edges of Al₂O₃, AlN and ZrO₂ 0.9 to 1.7 eV below those from internal photoemission. Si₃Ge wasn't compared, but its faces are mostly silicon, so its barriers are left null too where the cations are mostly Al or mostly Zr."}, "run_times": ["r²SCAN and HSE06 on the channel's crystal in our DFT code (8 atoms): 120 s on 16 vCPUs (Intel Xeon).", "melt, quench and vibrations of the glass with PET-MAD, 6 runs (93 atoms): 1,764 to 1,951 s each on 4 vCPUs (AMD EPYC).", "r²SCAN relaxation of the glass in our DFT code, 6 runs (93 atoms): 109 to 373 s each on 16 vCPUs (AMD EPYC, Intel Xeon).", "levels of the glass in our DFT code, once with HSE06 and twice with dielectric-dependent PBE0, 6 runs (93 atoms): 173 to 375 s each on 16 vCPUs (AMD EPYC).", "melt and quench of the insulator on the channel with PET-MAD, 10 runs (228 atoms): 988 to 1,588 s each on 16 vCPUs (AMD EPYC, Intel Xeon).", "r²SCAN relaxation of the stack in our DFT code, 10 runs (228 atoms): 151 to 380 s each on 16 vCPUs (AMD EPYC, Intel Xeon)."]}